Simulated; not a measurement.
{"formula": "Hf4In5Al", "space_group": "P4/m", "property": "optical response and colour of a metal", "method": {"name": "r²SCAN", "program": "dft", "known_error": "In our tests on 21 metals, its reflectance near 633 nm missed the measured one by 4 percentage points in the median, but by 19 to 28 in copper, TiN and AuAl₂, and in an earlier test by 38 in VN."}, "notes": ["The spectrum is that of independent particles, without local fields or spin–orbit coupling. The free electrons' damping isn't calculated, but taken as 0.1 eV. The transitions between bands are smeared by 0.1 eV, and their lifetimes, which would smooth peaks and dips, are left out.", "A reflectance is a flat surface's at normal incidence, and the colour is that of its mirror reflection in daylight. They and ε are means over polarisations. The film is free-standing and has that mean ε, and the sunlight is AM1.5G. The sphere is far smaller than the wavelength, and a value for a range is a mean over photon energy.", "The lowest plasmon is taken as the first energy at which ε₁ rises through zero with an ε₂ under 2, or under 5 if that zero is sharp. The strongest peak of energy loss can lie far higher. Over 8 eV ε₁ often grazes zero, so the plasmon can be many eV wide, and another zero could have counted. Its energy hasn't been tested against measurement."], "values": {"unscreened_plasma_energy_of_free_electrons_eV": 3.71, "least_unscreened_plasma_energy_over_polarisations_eV": 3.09, "polarisation_of_plasmon_and_onset": "across c", "lowest_plasmon_eV": 13.78, "interband_onset_eV": null, "reflectance_percent": {"450 nm": 52, "550 nm": 50, "633 nm": 52, "650 nm": 52}, "permittivity_at_633_nm": {"ε1": 5.2, "ε2": 22}, "interband_ε2": {"0.5 eV": 58, "0.75 eV": 34, "1 eV": 28, "1.25 eV": 25, "1.5 eV": 23, "2 eV": 21, "3 eV": 20, "5 eV": 10}, "colour_CIELAB": {"L*": 76, "a*": 1, "b*": -1, "C*": 2}, "sunlight_absorbed_by_an_opaque_piece_percent": 45, "daylight_through_a_10_nm_film_percent": 21, "width_of_hyperbolic_range_eV": 0.0, "absorption_of_a_small_sphere_in_water_um2_per_um3": {"400 to 700 nm": 11, "700 to 1350 nm": 5.2}, "mean_interband_ε2_from_800_to_2500_nm": 31}, "structure": {"cell": {"a": 6.83, "c": 4.493}, "sites": [["Hf", "4j", 0.1259, 0.3049, 0], ["In", "1b", 0, 0, 0.5], ["In", "4k", 0.1925, 0.6009, 0.5], ["Al", "1c", 0.5, 0.5, 0]], "relaxed_in": "r²SCAN", "starting_structure": "a calculated one, made by putting other elements into a structure from the Materials Project or the Crystallography Open Database and relaxing it with the learned potential PET-OMat"}, "ground_state": {"method": "r²SCAN", "program": "dft", "energy_above_hull_meV_per_atom": 30, "magnetic_order": "none"}, "notes_on_the_results": {"notes": ["The free electrons' plasma energy is 3.71 eV (4.0 across c and 3.1 along c). The plasmon is given for light polarised across c, where the crystal conducts best. That polarisation's ε₁ first rises through zero at 1.05 eV, but with an ε₂ of 28 that is too damped to count as a plasmon. The lowest zero that is sharp, or has little loss, is the plasmon at 13.78 eV.", "For light polarised across c, the ε₂ of the transitions between bands is already over 1 at 0.3 eV, the lowest energy that is looked at, so no onset is given. A clear window, in which it stays under 1 just above the plasmon, is looked for only where the plasmon lies under 5 eV.", "The absorption of a small sphere of it in water has no strong, clear peak between 0.5 and 5 eV, but rises to 52 μm² per μm³ by 5 eV. The sphere's plasmon needs ε₁ near −3.5 and a small ε₂.", "From 0.69 eV to 1.05 eV, ε₁ is negative for one polarisation and positive for another, and that is the widest of several such stretches. But to count as hyperbolic it has to be larger in size than ε₂ in both, and no such range is 0.05 eV wide. Within that stretch it comes nearest at 0.91 eV, where ε is −5.1 + 31i across c and 5.0 + 32i along c."]}, "run_times": {"this_property": ["r²SCAN single point with independent-particle optics (10 atoms, 300 k-points, 150-point k-mesh for the optics, 168 bands, k·p interpolation between the k-points): 91 s on 4 vCPUs (AMD EPYC)."]}}